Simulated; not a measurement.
{"formula": "Ba2CaPd3Sb4", "space_group": "P-4m2", "property": "electric field gradients and quadrupole couplings", "method": {"name": "r²SCAN+rVV10", "program": "our DFT code", "known_error": "In our tests on 74 crystals, 83 quadrupole couplings of various elements lay typically 10% from the measured ones, and within 25% four times in five, though small ones can be far off."}, "notes": ["The gradients are for atoms at rest. Vzz is the tensor's principal value of largest size. A coupling is the size of eQVzz/h, for the isotope's tabulated quadrupole moment Q (Stone, IAEA, INDC(NDS)-0833, 2021). A site's number counts its element's sites in the structure's order.", "Spin–orbit coupling is left out, which can move the gradients at and beside Sb. In our tests it moved some heavy elements' by next to nothing, and Bi's in Bi₂Se₃ by over half."], "caution": "Some of these results are doubtful; see the notes after them.", "values": {"sites": {"Ba": {"Vzz_1e21_V_per_m2": 5.41, "asymmetry": 0.02, "isotope": "137Ba", "quadrupole_coupling_size_MHz": 30.9, "highest_NQR_line_MHz": 15.4}, "Ca": {"Vzz_1e21_V_per_m2": -0.09, "asymmetry": 0.0, "isotope": "43Ca", "quadrupole_coupling_size_MHz": 0.088, "highest_NQR_line_MHz": 0.019}, "Pd1": {"Vzz_1e21_V_per_m2": -0.75, "asymmetry": 0.0, "isotope": "105Pd", "quadrupole_coupling_size_MHz": 12.0, "highest_NQR_line_MHz": 3.59}, "Pd2": {"Vzz_1e21_V_per_m2": -3.72, "asymmetry": 0.22, "isotope": "105Pd", "quadrupole_coupling_size_MHz": 59.4, "highest_NQR_line_MHz": 17.7}, "Sb1": {"Vzz_1e21_V_per_m2": -22.4, "asymmetry": 0.0, "Vzz_axis": "along c", "isotope": "121Sb", "quadrupole_coupling_size_MHz": 294, "highest_NQR_line_MHz": 88.1}, "Sb2": {"Vzz_1e21_V_per_m2": -24.8, "asymmetry": 0.0, "Vzz_axis": "along c", "isotope": "121Sb", "quadrupole_coupling_size_MHz": 326, "highest_NQR_line_MHz": 97.7}, "Sb3": {"Vzz_1e21_V_per_m2": -24.2, "asymmetry": 0.32, "Vzz_axis": "at right angles to c", "isotope": "121Sb", "quadrupole_coupling_size_MHz": 318, "highest_NQR_line_MHz": 93.5}}}, "structure": {"cell": {"a": 4.758, "c": 11.652}, "sites": [["Ba", "2g", 0, 0.5, 0.2645], ["Ca", "1a", 0, 0, 0], ["Pd", "1b", 0.5, 0.5, 0], ["Pd", "2g", 0, 0.5, 0.6114], ["Sb", "1c", 0.5, 0.5, 0.5], ["Sb", "1d", 0, 0, 0.5], ["Sb", "2g", 0, 0.5, 0.8455]], "relaxed_in": "r²SCAN+rVV10", "starting_structure": "a calculated one from the Alexandria database"}, "ground_state": {"method": "r²SCAN+rVV10", "program": "our DFT code", "energy_above_hull_meV_per_atom": 67, "magnetic_order": "none"}, "notes_on_the_results": {"notes": ["By Löwdin's projections, Sb1's p orbital along the axis of Vzz holds 1.27 electrons, and the two across it 1.04 each on average; Sb2's p orbital along the axis of Vzz holds 1.28 electrons, and the two across it 1.03 each on average; Sb3's p orbital along the axis of Vzz holds 1.39 electrons, and the two across it 1.22 each on average. These counts move charge from anions to cations, so they compare only between sites with like neighbours, and to about 0.03 electron. In our tests such counts followed large changes of a gradient, but not always those of about 10%.", "The gradient at Pd1 and Pd2 is what is left of large parts that cancel. In our repeats of gradients over 0.3 × 10²¹ V/m² that passed our other checks, our DFT code's and VASP's sizes differed by over a quarter at 3 of 36 sites of Pd and 12 of 55 of Pt.", "At Ba, Ca, Pd1 and Pd2, a coarser mesh of k-points may change the gradient by up to a quarter, or by 0.04 × 10²¹ V/m² where it is small."]}, "run_times": {"this_property": ["Our DFT code, r²SCAN+rVV10 single point with electric field gradients, 2 runs (10 atoms): 20 s (726 k-points) and 31 s (1,440 k-points) on 16 vCPUs (AMD EPYC).", "Our DFT code, r²SCAN+rVV10 single point (10 atoms, 384 k-points): 67 s on 4 vCPUs (AMD EPYC).", "Together these used 18 vCPU-minutes."]}}